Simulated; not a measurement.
{"subject": "A step of wet etching: the Si–Si bond of Si(OH)₃–Si(SiH₃)₃, attacked in water by water, with 3 further water molecules", "context": "The cluster is a free molecule that stands for one site of silicon, with no lattice to hold it. The etchant is met in rinses and every aqueous bath. Clusters and etchants are crossed systematically, so this needn't be a workable etch, and one step's rate isn't a film's etch rate.", "cluster_smiles": "O[Si:1](O)(O)[Si:2]([SiH3])([SiH3])[SiH3]", "etchant_smiles": "[OH2:3]", "numbered_atoms": "1 is the centre, 2 leaves it, and 3 or an atom like it attacks. Protons on N, O, S and halogens are free to move, so the names are of the starting forms.", "total_charge": 0, "method": {"search": "A learned potential (OrbMol-v2), with a correction for the solvent that we fitted to DFT, searched at random for the complexes, intermediates and saddles, with protons passing directly or by way of the other molecules. It kept only paths on which the named etchant breaks the named bond, though a water may bind the centre too, and which leave the cluster's other bonds whole. So an attack by another of the molecules, on another bond or on a capping group may be faster. Most of that search ran on a quicker network that we taught to copy the potential, which then refined the lowest. All structures are closed shells, so no path by way of radicals, or of the solid's own electrons and holes, was searched.", "structures_and_vibrations": "B3LYP-D4 in PySCF, in a C-PCM continuum of water with SMD's radii (but at least 2 Å for metals), then converged the lowest candidates, followed each saddle downhill to both its ends by relaxations in short steps, and gave the vibrations, by differences of its forces. Its basis is def2-SVP on H to F, and def2-TZVP on heavier atoms without the main groups' f functions, with diffuse functions on N, chalcogens and halogens. Every structure, vibration and energy here is from DFT or beyond. ", "energies": "Final energies are single points by PySCF, in the def2-TZVPD basis with density fitting, in SMD's continuum of water at 25 °C, with SMD18's radii for Br and I and at least 2 Å for each metal. Elements past Kr have def2's scalar-relativistic core potentials, and there is no other relativity, no spin–orbit coupling and no counterpoise correction. The second continuum is C-PCM, with 1.2 times the van der Waals radii (1.32 Å for H, and at least 2.4 Å for metals) and no surface tensions. The values in a vacuum are on the same structures. There most ions with two or more negative charges don't bind their last electrons, which only the basis holds in. CCSD(T) is a composite estimate of its basis limit in a vacuum, with ωB97M-V's solvation energy added: Hartree–Fock in quadruple zeta, MP2's correlation extrapolated from triple and quadruple zeta (both by PySCF), and Psi4's DLPNO-CCSD(T) less its local MP2 in triple zeta, with its normal cut-offs, but for a tight one on pairs and looser ones on triples. The bases are jun-cc-pV(n+d)Z for H, B to F and Al to Cl, cc-pwCVnZ for the d block, and aug-cc-pwCVnZ less its highest diffuse shell for the heavier p block, with core potentials from Cu on. The d block's outer cores and the heavier p block's d shells are correlated, and other cores are frozen. On 14 small reactions of ours, the local approximation was 0.014 eV (0.6% of their mean size) from canonical CCSD(T) on average, and at most 0.04 eV (3%), and bound every complex a little too weakly.", "charges_and_bond_orders": "Charges, Wiberg's bond orders (both in intrinsic atomic orbitals) and frontier levels are ωB97M-V's in SMD. Atoms are numbered by their lines in that point's own structure, and angles are in degrees.", "free_energies": "A free energy adds to each method's energy the zero-point and thermal terms of a rigid rotor and harmonic oscillator, with Grimme's free-rotor entropy for soft modes, at 1 mol/L. Each state is the lowest arrangement that was found for it, with no symmetry number or entropy of conformers, so values are for one bond. Changes of conformer and of hydrogen bonds, the moves of protons away from an intermediate's centre or within the reactants' and products' complexes, and a metal's uptake of water are all taken to be fast.", "barriers_and_rates": "The barrier is the largest rise in free energy along the path, from the separate reactants, their complex, or any intermediate that is reached before that rise's top. B3LYP-D4, with estimated thermal terms, judges which minima off the path are so reached. But where such a minimum seemed deep enough to raise the barrier, and its way in lay within about 30 kJ/mol of that top, ωB97M-V at 25 °C settles it for all methods. Every method's barrier is along the path that is lowest by ωB97M-V, which needn't be its own lowest. Rates are Eyring's, with no tunnelling or recrossing. The continuum is that of pure water at 25 °C at every temperature, which is a rough stand-in for a hot or concentrated bath, and its own entropy is counted in the energy. Bringing molecules together costs a gas's entropy here, so a barrier from the separate reactants probably grows too fast with temperature, by roughly 15 kJ/mol in 100 K, and these rates give no reliable activation energy."}, "known_errors": "These calculations missed their check against measurements, in every method. On 31 measured rates of molecules in water, ωB97M-V's barriers are 13 kJ/mol (17%) off on average, which is over a hundredfold in rate. It orders 49 of 53 clearly different pairs of molecules' rates rightly, but its differences are about as far off as the measured ones are large. Against 19 etch rates of Si, Ge and their compounds, each taken as one site's barrier, it's 27 kJ/mol (30%) off, and orders only 16 of 21 clear pairs rightly, so it doesn't predict selectivities. Its 22 activation energies are 30 kJ/mol (51%) too low on average. No molecule tested an oxidation, fluoride's attack on Si, or any bond of Si or Ge but Si–O, and nothing tested HfO₂, ZrO₂, a low-k film or any III–V compound but AlN. For Si–Si and Si–H bonds, ωB97M-V's barriers are 4 kJ/mol (5%) off on average against five etch rates of silicon, in baths with no oxidant. In our own tests, three new searches in place of the one, with an earlier and less thorough way of following them up, moved 102 barriers by 4 kJ/mol (6%) on average, 13 of them by over 10, and by at most 26. Converging and vibrating the structures again in a triple-zeta basis on every atom moved 21 smaller cases' barriers by 1.2 kJ/mol (1.4%) on average, and by at most 4. The forces leave out the grid's response. Adding it, on a finer grid, moved 34 structures' free energies by 0.3 kJ/mol on average (0.4% of a typical barrier), and by at most 3.", "separate_reactants": {"about": "The zero of every level is the cluster alone at 1 mol/L, and the etchant together with its waters at 13.8 mol/L, which is pure water's 55.3 shared among such clusters, each in the continuum.", "cluster": {"centre": "Si2", "centre's_charge": 1.59, "centre's_neighbours": [{"atoms": "Si2–Si5", "group": "Si(Si)(Si)(Si), which leaves", "length_ang": 2.333, "bond_order": 0.87, "charge": -0.3}, {"atoms": "Si2–O1", "group": "OH", "length_ang": 1.648, "bond_order": 0.77, "charge": -0.91, "hydrogen_bonds_accepted": 0, "angle_from_the_leaving_atom": 106}, {"atoms": "Si2–O3", "group": "OH", "length_ang": 1.649, "bond_order": 0.75, "charge": -0.91, "hydrogen_bonds_accepted": 0, "angle_from_the_leaving_atom": 113}, {"atoms": "Si2–O4", "group": "OH", "length_ang": 1.648, "bond_order": 0.74, "charge": -0.91, "hydrogen_bonds_accepted": 0, "angle_from_the_leaving_atom": 114}], "highest_filled_eV": -9.661, "lowest_empty_eV": 0.694, "imaginary_modes_counted_as_real_per_cm": ["22i"]}, "etchant_with_its_waters": {"molecules": "4 H₂O", "highest_filled_eV": -11.552}}, "mechanism": "associative: the centre takes a new group, and the bond breaks afterwards", "lowest_path_found": [{"point": "the reactants' complex", "molecules": "Si₅H₁₂O₃ + 4 H₂O", "free_energy_at_25_C_kJ_per_mol": {"ωB97M-V": 9.0, "PBE0-D3(BJ)": 2.9, "r²SCAN-D4": 3.4, "LC-ωPBE-D3(BJ)": 9.4, "ωB97M-V in C-PCM": 16.6}, "energy_without_thermal_terms_by_ωB97M-V_kJ_per_mol": -51.1, "centre": "Si2", "centre's_charge": 1.61, "centre's_neighbours": [{"atoms": "Si2–Si5", "group": "Si(Si)(Si)(Si), which leaves", "length_ang": 2.346, "bond_order": 0.83, "charge": -0.32}, {"atoms": "Si2–O1", "group": "OH", "length_ang": 1.634, "bond_order": 0.79, "charge": -0.93, "hydrogen_bonds_accepted": 0, "angle_from_the_leaving_atom": 111}, {"atoms": "Si2–O3", "group": "OH", "length_ang": 1.653, "bond_order": 0.72, "charge": -0.91, "hydrogen_bonds_accepted": 1, "angle_from_the_leaving_atom": 110}, {"atoms": "Si2–O4", "group": "OH", "length_ang": 1.641, "bond_order": 0.77, "charge": -0.93, "hydrogen_bonds_accepted": 0, "angle_from_the_leaving_atom": 111}]}, {"point": "saddle 1", "what": "Between the two ends of its descents, Si2–O12 forms.", "unstable_mode_per_cm": "110i", "that_mode_mostly_changes": ["Si2–O12"], "free_energy_at_25_C_kJ_per_mol": {"ωB97M-V": 55.0, "PBE0-D3(BJ)": 62.7, "r²SCAN-D4": 58.2, "LC-ωPBE-D3(BJ)": 62.5, "ωB97M-V in C-PCM": 57.1}, "energy_without_thermal_terms_by_ωB97M-V_kJ_per_mol": -5.2, "note": "By ωB97M-V, with the thermal terms, it lies under a neighbouring minimum, and so is no barrier from that side.", "centre": "Si2", "centre's_charge": 1.55, "centre's_neighbours": [{"atoms": "Si2–Si5", "group": "Si(Si)(Si)(Si), which leaves", "length_ang": 2.338, "bond_order": 0.87, "charge": -0.25}, {"atoms": "Si2–O1", "group": "OH", "length_ang": 1.681, "bond_order": 0.69, "charge": -0.87, "hydrogen_bonds_accepted": 1, "angle_from_the_leaving_atom": 118}, {"atoms": "Si2–O3", "group": "OH", "length_ang": 1.666, "bond_order": 0.73, "charge": -0.91, "hydrogen_bonds_accepted": 0, "angle_from_the_leaving_atom": 121}, {"atoms": "Si2–O4", "group": "OH", "length_ang": 1.697, "bond_order": 0.69, "charge": -0.93, "hydrogen_bonds_accepted": 0, "angle_from_the_leaving_atom": 96}, {"atoms": "Si2–O12", "group": "OH₂", "length_ang": 2.292, "bond_order": 0.21, "charge": -0.74, "hydrogen_bonds_accepted": 0, "angle_from_the_leaving_atom": 82}]}, {"point": "intermediate 1", "what": "an adduct", "molecules": "Si₅H₁₄O₄ + 3 H₂O", "free_energy_at_25_C_kJ_per_mol": {"ωB97M-V": 55.2, "PBE0-D3(BJ)": 59.5, "r²SCAN-D4": 54.1, "LC-ωPBE-D3(BJ)": 60.2, "ωB97M-V in C-PCM": 59.6}, "energy_without_thermal_terms_by_ωB97M-V_kJ_per_mol": -7.8, "centre": "Si2", "centre's_charge": 1.56, "centre's_neighbours": [{"atoms": "Si2–Si5", "group": "Si(Si)(Si)(Si), which leaves", "length_ang": 2.355, "bond_order": 0.84, "charge": -0.28}, {"atoms": "Si2–O1", "group": "OH", "length_ang": 1.674, "bond_order": 0.72, "charge": -0.91, "hydrogen_bonds_accepted": 0, "angle_from_the_leaving_atom": 120}, {"atoms": "Si2–O3", "group": "OH", "length_ang": 1.727, "bond_order": 0.62, "charge": -0.94, "hydrogen_bonds_accepted": 0, "angle_from_the_leaving_atom": 98}, {"atoms": "Si2–O4", "group": "OH", "length_ang": 1.686, "bond_order": 0.68, "charge": -0.87, "hydrogen_bonds_accepted": 1, "angle_from_the_leaving_atom": 118}, {"atoms": "Si2–O10", "group": "OH₂", "length_ang": 2.048, "bond_order": 0.32, "charge": -0.72, "hydrogen_bonds_accepted": 0, "angle_from_the_leaving_atom": 86}]}, {"point": "saddle 2", "what": "Between the two ends of its descents, Si2–Si5 breaks and H26 moves from O9 to O12.", "unstable_mode_per_cm": "72i", "that_mode_mostly_changes": ["Si2–Si5", "O12–H26"], "free_energy_at_25_C_kJ_per_mol": {"ωB97M-V": 67.3, "PBE0-D3(BJ)": 65.4, "r²SCAN-D4": 59.6, "LC-ωPBE-D3(BJ)": 83.2, "ωB97M-V in C-PCM": 72.1}, "energy_without_thermal_terms_by_ωB97M-V_kJ_per_mol": 23.8, "centre": "Si2", "centre's_charge": 1.88, "centre's_neighbours": [{"atoms": "Si2–Si5", "group": "Si(Si)(Si)(Si), which leaves", "length_ang": 3.199, "bond_order": 0.2, "charge": -0.55}, {"atoms": "Si2–O1", "group": "OH", "length_ang": 1.636, "bond_order": 0.76, "charge": -0.9, "hydrogen_bonds_accepted": 0, "angle_from_the_leaving_atom": 83}, {"atoms": "Si2–O3", "group": "OH", "length_ang": 1.649, "bond_order": 0.73, "charge": -0.88, "hydrogen_bonds_accepted": 1, "angle_from_the_leaving_atom": 82}, {"atoms": "Si2–O4", "group": "OH", "length_ang": 1.634, "bond_order": 0.77, "charge": -0.89, "hydrogen_bonds_accepted": 0, "angle_from_the_leaving_atom": 82}, {"atoms": "Si2–O9", "group": "OH₂", "length_ang": 1.708, "bond_order": 0.57, "charge": -0.75, "hydrogen_bonds_accepted": 0, "angle_from_the_leaving_atom": 179}], "other_changing_bonds": [{"atoms": "O9–H26", "length_ang": 1.076, "bond_order": 0.56}, {"atoms": "O12–H26", "length_ang": 1.394, "bond_order": 0.27}]}, {"point": "intermediate 2", "what": "an intermediate with the bond broken and a new group on the centre", "molecules": "SiH₄O₄ + Si₄H₉⁻ + H₃O⁺ + 2 H₂O", "free_energy_at_25_C_kJ_per_mol": {"ωB97M-V": 39.3, "PBE0-D3(BJ)": 34.5, "r²SCAN-D4": 28.9, "LC-ωPBE-D3(BJ)": 56.4, "ωB97M-V in C-PCM": 55.6}, "energy_without_thermal_terms_by_ωB97M-V_kJ_per_mol": -16.2, "centre": "Si2", "centre's_charge": 1.96, "centre's_neighbours": [{"atoms": "Si2–Si5", "group": "Si(Si)(Si)(Si), which leaves", "length_ang": 4.308, "bond_order": 0, "charge": -0.56}, {"atoms": "Si2–O1", "group": "OH", "length_ang": 1.631, "bond_order": 0.76, "charge": -0.92, "hydrogen_bonds_accepted": 0, "angle_from_the_leaving_atom": 151}, {"atoms": "Si2–O3", "group": "OH", "length_ang": 1.628, "bond_order": 0.77, "charge": -0.94, "hydrogen_bonds_accepted": 0, "angle_from_the_leaving_atom": 95}, {"atoms": "Si2–O4", "group": "OH", "length_ang": 1.633, "bond_order": 0.76, "charge": -0.92, "hydrogen_bonds_accepted": 0, "angle_from_the_leaving_atom": 46}, {"atoms": "Si2–O10", "group": "OH", "length_ang": 1.649, "bond_order": 0.7, "charge": -0.88, "hydrogen_bonds_accepted": 1, "angle_from_the_leaving_atom": 78}]}, {"point": "saddle 3", "what": "Between the two ends of its descents, H15 moves from O4 to Si5 and H25 moves from O10 to O4.", "unstable_mode_per_cm": "1090i", "that_mode_mostly_changes": ["O4–H15", "Si5–H15", "O4–H25", "O10–H25"], "free_energy_at_25_C_kJ_per_mol": {"ωB97M-V": 47.1, "PBE0-D3(BJ)": 38.7, "r²SCAN-D4": 23.7, "LC-ωPBE-D3(BJ)": 57.4, "ωB97M-V in C-PCM": 57.0}, "energy_without_thermal_terms_by_ωB97M-V_kJ_per_mol": 11.2, "centre": "Si2", "centre's_charge": 1.94, "centre's_neighbours": [{"atoms": "Si2–Si5", "group": "Si(Si)(Si)(Si), which leaves", "length_ang": 4.078, "bond_order": 0, "charge": -0.38}, {"atoms": "Si2–O1", "group": "OH", "length_ang": 1.628, "bond_order": 0.77, "charge": -0.93, "hydrogen_bonds_accepted": 0, "angle_from_the_leaving_atom": 75}, {"atoms": "Si2–O3", "group": "OH", "length_ang": 1.64, "bond_order": 0.75, "charge": -0.92, "hydrogen_bonds_accepted": 0, "angle_from_the_leaving_atom": 103}, {"atoms": "Si2–O4", "group": "OH", "length_ang": 1.634, "bond_order": 0.73, "charge": -0.9, "hydrogen_bonds_accepted": 1, "angle_from_the_leaving_atom": 43}, {"atoms": "Si2–O9", "group": "OH", "length_ang": 1.644, "bond_order": 0.74, "charge": -0.92, "hydrogen_bonds_accepted": 0, "angle_from_the_leaving_atom": 140}], "other_changing_bonds": [{"atoms": "O4–H15", "length_ang": 1.22, "bond_order": 0.41}, {"atoms": "O4–H25", "length_ang": 1.288, "bond_order": 0.34}, {"atoms": "Si5–H15", "length_ang": 1.867, "bond_order": 0.49}, {"atoms": "O10–H25", "length_ang": 1.136, "bond_order": 0.49}]}, {"point": "the products' complex", "molecules": "SiH₄O₄ + Si₄H₁₀ + 3 H₂O", "free_energy_at_25_C_kJ_per_mol": {"ωB97M-V": -81.7, "PBE0-D3(BJ)": -62.8, "r²SCAN-D4": -77.5, "LC-ωPBE-D3(BJ)": -67.8, "ωB97M-V in C-PCM": -80.0}, "energy_without_thermal_terms_by_ωB97M-V_kJ_per_mol": -127.0, "centre": "Si2", "centre's_charge": 1.94, "centre's_neighbours": [{"atoms": "Si2–Si5", "group": "SiH(Si)(Si)(Si), which leaves", "length_ang": 4.485, "bond_order": 0, "charge": -0.0}, {"atoms": "Si2–O1", "group": "OH", "length_ang": 1.625, "bond_order": 0.78, "charge": -0.94, "hydrogen_bonds_accepted": 0}, {"atoms": "Si2–O3", "group": "OH", "length_ang": 1.625, "bond_order": 0.77, "charge": -0.93, "hydrogen_bonds_accepted": 0}, {"atoms": "Si2–O4", "group": "OH", "length_ang": 1.635, "bond_order": 0.75, "charge": -0.91, "hydrogen_bonds_accepted": 0}, {"atoms": "Si2–O9", "group": "OH", "length_ang": 1.658, "bond_order": 0.7, "charge": -0.89, "hydrogen_bonds_accepted": 1}]}], "barrier": {"at_25_C_kJ_per_mol": {"ωB97M-V": 67.3, "PBE0-D3(BJ)": 65.4, "r²SCAN-D4": 59.6, "LC-ωPBE-D3(BJ)": 83.2, "ωB97M-V in C-PCM": 72.1}, "range_over_the_methods_kJ_per_mol": 23.6, "that_range_as_percent_of_ωB97M-V's_barrier": 35, "by_ωB97M-V_it_runs": "from the separate reactants to saddle 2", "its_parts_by_ωB97M-V_kJ_per_mol": {"energy_in_a_vacuum": 46.4, "the_continuum": -22.6, "zero_point_energy": 1.0, "thermal_enthalpy": -1.0, "minus_T_times_entropy": 43.6}, "the_same_rise_by_the_structures'_B3LYP-D4_kJ_per_mol": 84.5}, "rates": [{"celsius": 25, "barrier_by_ωB97M-V_kJ_per_mol": 67.3, "log10_of_the_rate_per_second_in_pure_water": {"ωB97M-V": 1.0, "PBE0-D3(BJ)": 1.3, "r²SCAN-D4": 2.3, "LC-ωPBE-D3(BJ)": -1.8, "ωB97M-V in C-PCM": 0.2}}, {"celsius": 80, "barrier_by_ωB97M-V_kJ_per_mol": 76.1, "log10_of_the_rate_per_second_in_pure_water": {"ωB97M-V": 1.6, "PBE0-D3(BJ)": 1.9, "r²SCAN-D4": 2.7, "LC-ωPBE-D3(BJ)": -0.7, "ωB97M-V in C-PCM": 0.9}}, {"celsius": 160, "barrier_by_ωB97M-V_kJ_per_mol": 89.1, "log10_of_the_rate_per_second_in_pure_water": {"ωB97M-V": 2.2, "PBE0-D3(BJ)": 2.4, "r²SCAN-D4": 3.1, "LC-ωPBE-D3(BJ)": 0.3, "ωB97M-V in C-PCM": 1.6}}], "another_path": {"mechanism": "associative: the centre takes a new group, and the bond breaks afterwards", "points": ["the reactants' complex", "saddle 1", "intermediate 1", {"point": "saddle 4", "what": "Between the two ends of its descents, Si2–Si5 breaks.", "unstable_mode_per_cm": "64i", "that_mode_mostly_changes": ["Si2–Si5"], "free_energy_at_25_C_kJ_per_mol": {"ωB97M-V": 71.6, "PBE0-D3(BJ)": 73.9, "r²SCAN-D4": 68.8, "LC-ωPBE-D3(BJ)": 88.7, "ωB97M-V in C-PCM": 79.1}, "energy_without_thermal_terms_by_ωB97M-V_kJ_per_mol": 28.5, "centre": "Si2", "centre's_charge": 1.86, "centre's_neighbours": [{"atoms": "Si2–Si5", "group": "Si(Si)(Si)(Si), which leaves", "length_ang": 3.145, "bond_order": 0.23, "charge": -0.53}, {"atoms": "Si2–O1", "group": "OH", "length_ang": 1.641, "bond_order": 0.75, "charge": -0.9, "hydrogen_bonds_accepted": 0, "angle_from_the_leaving_atom": 82}, {"atoms": "Si2–O3", "group": "OH", "length_ang": 1.619, "bond_order": 0.8, "charge": -0.92, "hydrogen_bonds_accepted": 0, "angle_from_the_leaving_atom": 88}, {"atoms": "Si2–O4", "group": "OH", "length_ang": 1.644, "bond_order": 0.75, "charge": -0.9, "hydrogen_bonds_accepted": 0, "angle_from_the_leaving_atom": 82}, {"atoms": "Si2–O12", "group": "OH₂", "length_ang": 1.739, "bond_order": 0.53, "charge": -0.73, "hydrogen_bonds_accepted": 0, "angle_from_the_leaving_atom": 175}], "other_imaginary_modes_counted_as_real_per_cm": ["53i"]}, {"point": "intermediate 3", "what": "an intermediate with the bond broken and a new group on the centre", "molecules": "SiH₅O₄⁺ + Si₄H₉⁻ + 3 H₂O", "free_energy_at_25_C_kJ_per_mol": {"ωB97M-V": 48.1, "PBE0-D3(BJ)": 42.1, "r²SCAN-D4": 36.2, "LC-ωPBE-D3(BJ)": 64.0, "ωB97M-V in C-PCM": 64.8}, "energy_without_thermal_terms_by_ωB97M-V_kJ_per_mol": 5.9, "centre": "Si2", "centre's_charge": 1.97, "centre's_neighbours": [{"atoms": "Si2–Si5", "group": "Si(Si)(Si)(Si), which leaves", "length_ang": 4.353, "bond_order": 0, "charge": -0.56}, {"atoms": "Si2–O1", "group": "OH", "length_ang": 1.624, "bond_order": 0.78, "charge": -0.91, "hydrogen_bonds_accepted": 0, "angle_from_the_leaving_atom": 151}, {"atoms": "Si2–O3", "group": "OH", "length_ang": 1.622, "bond_order": 0.79, "charge": -0.91, "hydrogen_bonds_accepted": 0, "angle_from_the_leaving_atom": 45}, {"atoms": "Si2–O4", "group": "OH", "length_ang": 1.608, "bond_order": 0.81, "charge": -0.93, "hydrogen_bonds_accepted": 0, "angle_from_the_leaving_atom": 101}, {"atoms": "Si2–O10", "group": "OH₂", "length_ang": 1.697, "bond_order": 0.58, "charge": -0.77, "hydrogen_bonds_accepted": 0, "angle_from_the_leaving_atom": 73}], "imaginary_modes_counted_as_real_per_cm": ["17i", "4i"]}, {"point": "saddle 5", "what": "Between the two ends of its descents, H28 moves from O10 to O9.", "unstable_mode_per_cm": "402i", "that_mode_mostly_changes": ["O9–H28", "O10–H28"], "free_energy_at_25_C_kJ_per_mol": {"ωB97M-V": 49.6, "PBE0-D3(BJ)": 42.5, "r²SCAN-D4": 36.1, "LC-ωPBE-D3(BJ)": 64.7, "ωB97M-V in C-PCM": 65.7}, "energy_without_thermal_terms_by_ωB97M-V_kJ_per_mol": 7.9, "centre": "Si2", "centre's_charge": 1.97, "centre's_neighbours": [{"atoms": "Si2–Si5", "group": "Si(Si)(Si)(Si), which leaves", "length_ang": 4.381, "bond_order": 0, "charge": -0.56}, {"atoms": "Si2–O1", "group": "OH", "length_ang": 1.626, "bond_order": 0.77, "charge": -0.91, "hydrogen_bonds_accepted": 0, "angle_from_the_leaving_atom": 151}, {"atoms": "Si2–O3", "group": "OH", "length_ang": 1.626, "bond_order": 0.78, "charge": -0.91, "hydrogen_bonds_accepted": 0, "angle_from_the_leaving_atom": 45}, {"atoms": "Si2–O4", "group": "OH", "length_ang": 1.61, "bond_order": 0.81, "charge": -0.93, "hydrogen_bonds_accepted": 0, "angle_from_the_leaving_atom": 102}, {"atoms": "Si2–O10", "group": "OH₂", "length_ang": 1.686, "bond_order": 0.61, "charge": -0.8, "hydrogen_bonds_accepted": 0, "angle_from_the_leaving_atom": 72}], "other_changing_bonds": [{"atoms": "O9–H28", "length_ang": 1.265, "bond_order": 0.36}, {"atoms": "O10–H28", "length_ang": 1.155, "bond_order": 0.46}], "other_imaginary_modes_counted_as_real_per_cm": ["45i"]}, "intermediate 2", "saddle 3", "the products' complex"], "barrier_at_25_C_kJ_per_mol": {"ωB97M-V": 71.6, "PBE0-D3(BJ)": 73.9, "r²SCAN-D4": 68.8, "LC-ωPBE-D3(BJ)": 88.7, "ωB97M-V in C-PCM": 79.1}}, "net_reaction": {"about": "That bond's reaction with the neutral reagent, between separate molecules in the continuum with no explicit water, each at 1 mol/L but for water, which is pure. Against eight measured equilibria, ωB97M-V's net reactions are 28 kJ/mol (109%) too favourable for the four in which HF replaces a borate's OH, and 6 (47%) off on average for the rest.", "smiles": "O + O[Si](O)(O)[Si]([SiH3])([SiH3])[SiH3] >> O[Si](O)(O)O + [SiH3][SiH]([SiH3])[SiH3]", "free_energy_at_25_C_kJ_per_mol": {"ωB97M-V": -113.2, "PBE0-D3(BJ)": -93.4, "r²SCAN-D4": -108.2, "LC-ωPBE-D3(BJ)": -97.5, "CCSD(T)": -110.8, "ωB97M-V in C-PCM": -117.2}, "energy_without_thermal_terms_by_ωB97M-V_kJ_per_mol": -92.7}, "other_saddles_or_held_points": {"about": "These are the structures' own B3LYP-D4 energies, with no thermal terms, above the reactants' complex. None is on the paths above.", "list": [{"between": ["intermediate 2", "an adduct"], "is_a_saddle": true, "energy_kJ_per_mol": 92.8, "changing_bonds_ang": ["Si–Si 2.93"]}, {"between": ["the reactants' complex", "an adduct"], "is_a_saddle": true, "energy_kJ_per_mol": 93.1, "changing_bonds_ang": ["O–H 1.50", "O–H 1.04", "O–H 1.19", "O–H 1.24"]}, {"between": ["intermediate 1", "an adduct"], "is_a_saddle": true, "energy_kJ_per_mol": 96.9, "changing_bonds_ang": ["O–H 1.49", "O–H 1.18", "O–H 1.04", "O–H 1.24"]}]}, "starts_in_the_search": 9701, "series": ["Si(OH)₃ bound to a larger piece of Si or SiGe, in which what changes is the group that leaves", "Si(OH)₃–Si(SiH₃)₃ with each etchant"], "structures_ang": {"the separate cluster": ["O 1.055 1.815 1.787", "Si 1.538 0.566 0.826", "O 2.734 1.012 -0.218", "O 2.319 -0.607 1.681", "Si -0.396 -0.183 -0.241", "Si -1.214 1.541 -1.603", "Si 0.163 -2.054 -1.537", "Si -1.985 -0.756 1.384", "H 1.712 2.288 2.324", "H 2.545 1.710 -0.863", "H 1.841 -1.051 2.398", "H -2.403 1.085 -2.370", "H -1.605 2.711 -0.773", "H -0.167 1.972 -2.566", "H 0.697 -3.139 -0.672", "H -1.032 -2.569 -2.256", "H 1.200 -1.695 -2.540", "H -2.375 0.446 2.168", "H -1.422 -1.767 2.318", "H -3.204 -1.325 0.751"], "the reactants' complex": ["O -0.755 1.239 -2.267", "Si -0.251 -0.014 -1.348", "O 1.401 -0.068 -1.404", "O -0.924 -1.337 -2.048", "Si -0.969 0.212 0.874", "Si -3.274 0.631 0.883", "Si 0.126 1.991 1.938", "Si -0.562 -1.736 2.114", "O 2.718 2.336 -1.067", "O 0.095 -3.723 -1.151", "O 2.408 -2.346 -0.422", "O 0.378 3.615 -1.713", "H -0.396 2.146 -2.064", "H 1.843 -0.872 -1.006", "H -0.624 -2.226 -1.739", "H -3.791 0.763 2.272", "H -3.575 1.893 0.155", "H -4.012 -0.476 0.218", "H -0.212 3.287 1.291", "H -0.277 2.071 3.368", "H 1.601 1.811 1.880", "H 0.898 -1.988 2.248", "H -1.136 -1.609 3.480", "H -1.180 -2.920 1.460", "H 2.972 2.423 -0.136", "H 2.328 1.434 -1.141", "H 0.206 -4.409 -1.829", "H -0.418 -4.145 -0.443", "H 2.488 -2.329 0.544", "H 1.642 -2.938 -0.604", "H 1.260 3.269 -1.423", "H -0.007 4.016 -0.919"], "saddle 1": ["O 1.165 0.654 -1.389", "Si 0.740 -0.849 -0.768", "O -0.094 -1.793 -1.859", "O 2.256 -1.609 -0.724", "Si 0.310 -1.017 1.524", "Si 1.448 -2.878 2.385", "Si -1.956 -1.171 2.089", "Si 1.227 0.878 2.556", "O -2.072 0.826 -3.357", "O -1.473 2.791 -0.035", "O -0.231 2.703 -2.510", "O -1.334 0.127 -0.773", "H 2.124 0.782 -1.462", "H 0.403 -2.570 -2.157", "H 2.748 -1.682 -1.557", "H 2.921 -2.674 2.350", "H 1.132 -4.105 1.604", "H 1.057 -3.129 3.800", "H -2.666 -2.137 1.211", "H -2.092 -1.654 3.492", "H -2.638 0.146 2.001", "H 0.532 2.119 2.121", "H 2.666 1.013 2.203", "H 1.122 0.793 4.038", "H -1.696 0.259 -4.047", "H -1.436 1.573 -3.266", "H -0.830 3.009 0.657", "H -1.017 3.004 -0.881", "H 0.359 1.991 -2.156", "H 0.342 3.319 -2.990", "H -1.642 0.242 -1.704", "H -1.375 1.038 -0.396"], "intermediate 1": ["O 0.284 -0.659 2.542", "Si -0.552 -0.179 1.173", "O -2.156 -0.528 1.709", "O -0.903 1.457 0.972", "Si -0.557 -1.545 -0.745", "Si -1.693 -0.363 -2.420", "Si 1.560 -2.123 -1.567", "Si -1.758 -3.531 -0.413", "O 2.530 2.137 2.248", "O 1.335 0.368 0.596", "O 1.554 2.110 -1.453", "O 0.748 3.602 0.741", "H -0.294 -0.956 3.260", "H -2.340 -1.435 1.993", "H -1.826 1.667 1.182", "H -3.046 0.042 -1.950", "H -0.953 0.875 -2.790", "H -1.862 -1.175 -3.657", "H 1.444 -3.149 -2.640", "H 2.412 -2.694 -0.489", "H 2.264 -0.947 -2.143", "H -1.776 -4.347 -1.657", "H -1.147 -4.357 0.664", "H -3.168 -3.252 -0.026", "H 2.261 2.077 3.177", "H 1.964 2.844 1.860", "H 1.808 0.910 1.286", "H 1.386 0.927 -0.228", "H 0.842 2.028 -2.107", "H 1.277 2.847 -0.865", "H 0.301 4.450 0.879", "H 0.061 2.899 0.866"], "saddle 2": ["O 1.299 1.327 -0.621", "Si 0.484 0.749 0.674", "O 0.717 -0.842 1.038", "O -0.924 1.446 1.127", "Si -1.384 -0.528 -1.589", "Si -2.242 1.089 -3.053", "Si -0.626 -2.086 -3.167", "Si -3.396 -1.559 -0.974", "O 1.458 1.459 1.884", "O 3.332 -1.711 1.617", "O 0.572 2.257 4.121", "O 3.842 0.866 2.120", "H 1.019 0.991 -1.487", "H 0.266 -1.456 0.433", "H -1.713 1.196 0.624", "H -3.009 2.143 -2.319", "H -1.152 1.819 -3.771", "H -3.166 0.604 -4.127", "H -0.179 -3.358 -2.521", "H 0.565 -1.579 -3.915", "H -1.606 -2.502 -4.220", "H -3.163 -2.805 -0.179", "H -4.221 -0.675 -0.094", "H -4.308 -1.967 -2.089", "H 1.066 1.777 2.785", "H 2.508 1.241 1.974", "H 2.381 -1.536 1.443", "H 3.347 -2.287 2.398", "H 0.148 3.128 4.049", "H -0.117 1.671 4.475", "H 3.811 -0.117 1.949", "H 4.391 1.246 1.415"], "intermediate 2": ["O 0.916 -4.489 -0.826", "Si 0.745 -2.960 -0.284", "O 1.472 -2.796 1.163", "O -0.845 -2.591 -0.240", "Si -1.473 0.720 0.026", "Si -1.021 2.870 0.852", "Si -0.632 1.080 -2.138", "Si -3.749 1.030 -0.454", "O 2.494 0.955 1.645", "O 1.567 -1.989 -1.334", "O 3.061 0.172 -0.634", "O 0.551 -0.528 2.396", "H 0.463 -5.211 -0.365", "H 1.184 -2.037 1.724", "H 1.714 0.389 2.004", "H -1.645 3.106 2.190", "H -1.458 4.025 0.006", "H 0.447 3.082 1.064", "H 0.822 1.430 -2.124", "H -1.285 2.168 -2.933", "H -0.731 -0.142 -2.996", "H -4.105 2.284 -1.191", "H -4.302 -0.083 -1.287", "H -4.589 1.051 0.784", "H 2.171 1.873 1.581", "H 2.517 -0.618 -0.884", "H 1.233 -1.884 -2.239", "H -1.080 -1.658 -0.001", "H 2.724 0.618 0.647", "H 2.814 0.860 -1.274", "H 0.229 -0.467 3.311", "H -0.208 -0.257 1.809"], "saddle 3": ["O 0.503 2.569 -0.537", "Si -1.016 2.582 0.049", "O -1.869 3.220 -1.198", "O -1.535 1.094 0.480", "Si -0.378 -1.269 -1.132", "Si -1.764 -2.740 -2.328", "Si 1.167 -0.602 -2.771", "Si 0.937 -2.745 0.137", "O -1.184 3.471 1.422", "O -1.437 0.202 2.729", "O 2.285 1.072 0.888", "O 1.079 0.003 3.128", "H 1.179 2.044 -0.043", "H -2.813 3.393 -1.065", "H -1.125 0.153 -0.181", "H -2.588 -2.021 -3.346", "H -1.039 -3.814 -3.071", "H -2.734 -3.441 -1.435", "H 0.575 0.373 -3.736", "H 2.342 0.085 -2.156", "H 1.729 -1.709 -3.603", "H 0.184 -3.320 1.291", "H 1.485 -3.914 -0.617", "H 2.121 -2.047 0.723", "H -1.514 0.657 1.691", "H -0.944 4.410 1.395", "H -0.431 0.108 2.931", "H -1.808 0.826 3.377", "H 3.081 1.577 1.122", "H 2.608 0.344 0.331", "H 1.365 -0.922 3.195", "H 1.538 0.362 2.329"], "the products' complex": ["O -3.041 -1.611 -1.497", "Si -1.667 -0.752 -1.603", "O -1.592 0.550 -0.633", "O -1.538 -0.118 -3.105", "Si 1.862 1.347 0.203", "Si 4.146 1.321 0.742", "Si 1.628 1.925 -2.063", "Si 0.762 2.920 1.549", "O -0.449 -1.823 -1.258", "O -3.430 -3.100 0.712", "O -1.410 -0.039 1.992", "O -0.800 -2.674 1.400", "H -3.213 -2.179 -0.697", "H -1.534 0.390 0.348", "H 1.301 -0.011 0.435", "H 4.362 0.920 2.159", "H 4.723 2.677 0.547", "H 4.888 0.369 -0.128", "H 2.703 2.880 -2.444", "H 1.751 0.718 -2.923", "H 0.319 2.571 -2.335", "H -0.660 3.078 1.150", "H 1.436 4.238 1.396", "H 0.818 2.535 2.984", "H 0.465 -1.503 -1.310", "H -0.149 -3.260 1.815", "H -2.513 -3.104 1.075", "H -1.597 -0.713 -3.867", "H -1.176 -0.995 1.944", "H -2.278 -0.014 2.423", "H -0.490 -2.517 0.481", "H -3.628 -4.027 0.508"], "saddle 4": ["O -1.178 -0.240 1.796", "Si -1.184 -0.648 0.206", "O -1.624 0.443 -0.906", "O -0.289 -1.943 -0.270", "Si 1.641 0.732 0.294", "Si 3.003 0.279 2.154", "Si 3.278 0.386 -1.353", "Si 1.725 3.072 0.399", "O -0.177 1.885 -2.641", "O -4.006 -2.088 -1.814", "O -3.313 -3.082 2.153", "O -2.724 -1.451 0.289", "H -0.366 0.177 2.121", "H -0.994 0.958 -1.472", "H 0.282 2.641 -2.238", "H 4.296 1.028 2.241", "H 2.300 0.563 3.444", "H 3.380 -1.167 2.224", "H 3.617 -1.065 -1.490", "H 2.825 0.818 -2.710", "H 4.588 1.077 -1.134", "H 0.917 3.615 1.533", "H 1.140 3.706 -0.828", "H 3.079 3.692 0.537", "H -0.816 2.285 -3.253", "H -4.341 -1.304 -2.281", "H -3.434 -2.538 -2.457", "H 0.657 -1.763 -0.385", "H -3.549 -2.616 2.972", "H -2.557 -3.643 2.393", "H -2.948 -2.107 1.049", "H -3.232 -1.700 -0.571"], "intermediate 3": ["O -2.260 -3.545 -1.500", "Si -1.354 -2.226 -1.226", "O -0.303 -2.518 -0.026", "O -0.776 -1.806 -2.666", "Si 1.084 0.219 1.425", "Si 1.936 0.976 3.478", "Si 3.139 -0.069 0.328", "Si 0.542 2.325 0.539", "O -2.263 -0.343 1.714", "O -2.322 -0.943 -0.682", "O 0.756 0.330 -2.918", "O -2.654 1.154 -1.989", "H -2.623 -4.045 -0.753", "H 0.080 -1.756 0.488", "H -0.194 -0.996 -2.762", "H 2.953 2.073 3.409", "H 2.594 -0.121 4.251", "H 0.854 1.498 4.369", "H 4.105 1.070 0.417", "H 2.970 -0.316 -1.139", "H 3.884 -1.262 0.835", "H 0.025 2.228 -0.867", "H -0.567 2.983 1.296", "H 1.634 3.347 0.465", "H -2.570 -1.061 2.293", "H -1.281 -0.299 1.843", "H -2.466 -0.071 -1.262", "H -2.358 -0.700 0.365", "H 1.625 0.126 -2.532", "H 0.408 1.046 -2.358", "H -2.735 0.990 -2.943", "H -1.863 1.713 -1.892"], "saddle 5": ["O -2.035 -3.745 -1.400", "Si -1.232 -2.350 -1.171", "O -0.145 -2.539 0.024", "O -0.680 -1.945 -2.628", "Si 1.022 0.381 1.409", "Si 1.866 1.292 3.400", "Si 3.076 -0.047 0.359", "Si 0.510 2.407 0.340", "O -2.217 -0.425 1.664", "O -2.277 -1.134 -0.646", "O 0.806 0.220 -2.966", "O -2.631 0.900 -2.113", "H -2.356 -4.244 -0.635", "H 0.165 -1.742 0.524", "H -0.125 -1.121 -2.750", "H 2.909 2.355 3.251", "H 2.490 0.249 4.272", "H 0.785 1.911 4.228", "H 4.074 1.068 0.382", "H 2.912 -0.391 -1.089", "H 3.777 -1.224 0.957", "H -0.024 2.192 -1.047", "H -0.580 3.149 1.045", "H 1.618 3.397 0.165", "H -2.455 -1.143 2.277", "H -1.233 -0.277 1.779", "H -2.455 -0.307 -1.246", "H -2.304 -0.820 0.465", "H 1.662 0.050 -2.537", "H 0.433 0.967 -2.467", "H -3.446 1.387 -1.904", "H -1.908 1.527 -1.939"]}, "run_times": ["search by a learned potential (OrbMol-v2) plus a model of solvation (32 atoms): 568 s on 32 vCPUs (AMD EPYC).", "convergence of saddles, with the descents to their ends, by B3LYP-D4 in C-PCM water, in PySCF, 8 runs (32 atoms): 690 to 2,892 s each on 16 vCPUs (AMD EPYC, Intel Xeon).", "relaxation of the lowest candidates by B3LYP-D4 in C-PCM water, in PySCF, 5 runs (32 atoms): 616 to 871 s each on 16 vCPUs (AMD EPYC, Intel Xeon).", "vibrations by B3LYP-D4 in C-PCM water, in PySCF, 10 runs (32 atoms): 716 to 1,074 s each on 32 vCPUs (AMD EPYC, Intel Xeon).", "def2-TZVPD single points in PySCF, in four functionals in SMD water, and in ωB97M-V also in C-PCM and a vacuum, 14 runs (32 atoms): 780 to 2,053 s each on 8 vCPUs (AMD EPYC, Intel Xeon).", "search by a learned potential (OrbMol-v2) plus a model of solvation, 3 runs (12 to 20 atoms): 27 to 287 s each on 16 vCPUs (AMD EPYC).", "relaxation of the lowest candidates by B3LYP-D4 in C-PCM water, in PySCF (20 atoms): 288 s on 8 vCPUs (AMD EPYC).", "vibrations by B3LYP-D4 in C-PCM water, in PySCF, 2 runs (14 to 20 atoms): 98 to 349 s each on 16 vCPUs (AMD EPYC, Intel Xeon).", "relaxation of the lowest candidates by B3LYP-D4 in C-PCM water, in PySCF, 4 runs (3 to 14 atoms): 17 to 133 s each on 4 vCPUs (AMD EPYC).", "vibrations by B3LYP-D4 in C-PCM water, in PySCF, 3 runs (3 to 12 atoms): 7 to 235 s each on 4 vCPUs (AMD EPYC, Intel Xeon).", "search by a learned potential (OrbMol-v2) plus a model of solvation, 2 runs (3 to 9 atoms): 10 to 208 s each on 4 vCPUs (AMD EPYC).", "def2-TZVPD single points in PySCF, in four functionals in SMD water, and in ωB97M-V also in C-PCM and a vacuum, 5 runs (3 to 20 atoms): 18 to 443 s each on 4 vCPUs (AMD EPYC, Intel Xeon)."]}